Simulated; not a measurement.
{"material": "amorphous C₅₆H₄₄ at 2.476 g/cm³", "family": "covalent amorphous films", "design": {"base": "C", "second": "H", "second_percent": 44, "third": null, "third_percent": 0, "fourth": null, "fourth_percent": 0, "packing": 103}, "nominal_atomic_percent": {"C": 56.0, "H": 44.0}, "method": "One cell of this glass, which learned potentials quenched from the melt and DFT then relaxed. One cell's values scatter about the glass's. Springs hindered gas molecules from forming while it was hot, and where there is Si they also hinder any O from bonding to C or H. The density is an input. So fast a quench leaves far more dangling bonds than a real film has, and the composition may really crystallise or unmix. VASP then calculated the cells in r²SCAN+rVV10 at one k-point, without spin. A learned potential proposes how the ions follow a strain or a field, and directions in which it slides are pinned. That can leave one cell's modulus a fifth too high. The moduli are Voigt's averages, an upper bound. Neighbours are counted within 0.4 Å of the sum of their covalent radii but not across four-membered rings, and their means are over the atoms other than hydrogen. The mean bond length averages each kind of bond's median, and leaves out bonds to hydrogen. The formation energy is from the elements' crystals and molecules, with no correction. The electrons' responses are plain r²SCAN's. The spectrum is of independent electrons on a finer mesh, with the empty bands raised by HSE06's shift. The index is at 633 nm, from ε∞ in a finite field, with that spectrum's dispersion.", "check_against_measurements": {"summary": "Against measurements on deposited films, at their measured densities, this method's mean error, and its root-mean-square error in a change, were: Young's modulus 15% high and 31% (9 cases, and 4 with no value); index 31% high and 76% (10 cases, and 7 with no value); dielectric constant κ 4% low and 23% (13 cases, and 1 with no value). Over amorphous materials of all sorts, they were 1% high and 2% for 50 bond lengths, and 1% high and 13% for 53 coordination numbers. The index did no better than predicting no change. No formation energy or thermal conductivity was compared.", "properties": {"Young's modulus": {"bar": "missed, with an error in a change of 31%, against a bar of 22% and 143% for predicting no change", "least_change_taken_as_resolved": "37%"}, "dielectric constant κ": {"bar": "missed, with an error in a change of 23%, against a bar of 15% and 40% for predicting no change", "least_change_taken_as_resolved": "27%"}, "mean bond length": {"bar": "missed, with an error in a change of 2.7% among films, against a bar of 2% and 22% for predicting no change", "least_change_taken_as_resolved": "4%"}, "mean coordination number": {"bar": "missed, with an error in a change of 13% (15% among films), against a bar of 10% and 69% for predicting no change", "least_change_taken_as_resolved": "17%"}}, "failed": {"refractive index": "an error in a change of 76%, against a bar of 3.5% and 18% for predicting no change"}}, "atoms_in_the_cell": {"C": 82, "H": 64}, "density_g_per_cm3": 2.476, "youngs_modulus_gpa": 374.452, "mean_coordination": 3.805, "mean_bond_length_angstrom": 1.493, "formation_energy_ev_per_atom": 0.275, "pressure_gpa": 34.979, "bulk_modulus_gpa": 269.632, "shear_modulus_gpa": 147.592, "hse06_gap_between_levels_at_gamma_ev": 0.794, "failures": ["It gave no response to a field. Its ε∞ was very uneven or far too large, as a level in the gap can make it, and is left out."], "structure_from_the_learned_potential": {"cubic_cell_side_angstrom": 8.895, "positions_angstrom": {"C": [[1.425, 8.103, 6.97], [7.113, 7.63, 7.549], [3.969, 7.687, 1.619], [3.629, 4.437, 5.382], [3.646, 5.41, 6.535], [7.808, 5.319, 7.208], [5.081, 2.517, 4.715], [4.015, 1.144, 6.73], [6.289, 7.034, 2.139], [7.32, 8.256, 4.0], [6.04, 0.02, 4.494], [7.615, 3.345, 4.178], [8.46, 3.574, 3.05], [3.636, 1.468, 2.299], [8.606, 8.663, 4.572], [5.001, 4.147, 4.688], [0.736, 4.344, 5.932], [1.051, 1.965, 4.221], [7.358, 7.501, 2.839], [4.51, 2.355, 6.091], [8.643, 2.81, 7.561], [2.593, 1.328, 7.171], [5.149, 4.899, 3.314], [0.971, 8.13, 3.938], [0.09, 8.726, 1.524], [1.422, 3.575, 0.297], [7.485, 2.015, 4.582], [3.236, 3.102, 5.884], [3.892, 3.543, 8.867], [2.135, 6.445, 2.568], [8.254, 1.464, 8.107], [5.666, 2.86, 6.915], [5.764, 2.865, 2.06], [0.823, 6.913, 3.135], [8.673, 7.398, 2.163], [6.445, 6.422, 0.827], [0.277, 5.68, 3.775], [6.302, 8.884, 0.294], [2.338, 0.692, 8.482], [2.723, 7.279, 1.548], [6.224, 1.548, 4.597], [1.234, 6.756, 6.295], [8.491, 4.953, 2.655], [6.107, 7.457, 8.638], [0.128, 5.26, 8.028], [4.73, 1.934, 1.5], [2.593, 5.063, 7.549], [4.96, 4.081, 2.157], [0.934, 3.313, 3.625], [3.806, 0.538, 3.251], [1.985, 7.292, 0.302], [5.929, 6.004, 6.112], [6.74, 0.998, 8.126], [4.956, 7.37, 2.657], [4.294, 8.629, 6.323], [0.838, 1.685, 5.656], [2.554, 3.676, 8.176], [1.727, 0.575, 6.202], [8.695, 1.265, 4.702], [2.685, 4.856, 4.297], [2.458, 8.134, 8.074], [4.658, 2.289, 0.169], [7.194, 6.538, 6.6], [4.499, 6.242, 3.543], [8.214, 4.607, 6.026], [4.931, 5.841, 7.144], [4.764, 6.943, 8.104], [1.246, 5.408, 7.01], [0.88, 2.887, 6.539], [5.906, 2.287, 8.249], [3.032, 6.188, 3.731], [1.203, 4.585, 4.476], [6.738, 0.045, 6.869], [8.348, 1.041, 2.048], [7.306, 4.371, 5.084], [3.829, 4.26, 1.29], [3.93, 8.036, 7.673], [5.675, 8.658, 5.908], [0.08, 3.844, 8.609], [2.309, 2.784, 7.021], [6.052, 4.881, 5.345], [5.099, 8.758, 3.325]], "H": [[2.878, 5.694, 8.351], [8.784, 0.728, 7.545], [7.415, 5.994, 0.662], [7.691, 1.542, 1.366], [0.161, 5.057, 1.747], [6.536, 2.592, 6.35], [3.348, 6.363, 6.125], [2.366, 0.355, 5.374], [3.612, 5.312, 1.165], [2.974, 4.173, 3.503], [5.685, 0.388, 2.577], [8.642, 8.333, 5.598], [7.498, 5.305, 2.448], [2.976, 3.87, 1.85], [5.761, 5.576, 0.745], [1.953, 6.638, 5.523], [8.741, 8.618, 0.48], [8.601, 6.702, 1.355], [3.055, 0.966, 0.336], [4.557, 4.114, 8.256], [7.566, 0.394, 6.292], [8.069, 7.732, 8.051], [8.207, 3.836, 0.488], [5.38, 5.083, 7.784], [0.507, 8.25, 7.511], [5.704, 3.924, 6.923], [2.995, 0.172, 3.838], [1.881, 6.257, 0.095], [4.316, 2.277, 4.014], [7.723, 0.871, 2.904], [5.479, 0.442, 0.819], [1.344, 8.847, 3.235], [0.965, 7.561, 0.396], [1.913, 5.488, 2.106], [1.716, 8.038, 4.683], [3.679, 8.245, 5.519], [4.288, 8.388, 0.894], [2.829, 2.575, 5.026], [0.166, 5.985, 8.818], [4.316, 8.797, 8.334], [8.669, 1.456, 0.184], [8.225, 2.972, 2.206], [1.155, 0.01, 1.555], [6.573, 3.017, 8.72], [6.214, 2.606, 2.996], [6.601, 2.98, 1.372], [7.812, 3.153, 6.967], [4.504, 1.21, 7.703], [0.313, 6.794, 5.767], [8.402, 6.001, 4.448], [7.012, 4.817, 7.758], [0.255, 1.697, 2.297], [1.463, 2.623, 0.818], [7.016, 8.763, 1.071], [1.563, 4.339, 1.045], [1.64, 3.342, 2.795], [1.358, 0.935, 8.833], [6.211, 5.147, 3.295], [2.864, 6.998, 4.422], [4.91, 6.535, 4.507], [1.777, 1.364, 3.728], [4.295, 6.478, 0.062], [2.643, 1.782, 2.018], [7.729, 6.858, 5.722]]}}, "structure_relaxed_by_dft": {"cubic_cell_side_angstrom": 8.895, "positions_angstrom": {"C": [[1.426, 8.088, 6.982], [7.118, 7.608, 7.547], [3.961, 7.659, 1.631], [3.643, 4.422, 5.383], [3.669, 5.379, 6.541], [7.822, 5.287, 7.198], [5.065, 2.542, 4.631], [4.056, 1.091, 6.713], [6.272, 7.048, 2.172], [7.259, 8.273, 4.058], [5.984, 0.1, 4.5], [7.482, 3.399, 3.955], [8.544, 3.576, 2.969], [3.517, 1.45, 2.316], [8.567, 8.693, 4.609], [5.008, 4.146, 4.683], [0.761, 4.321, 5.93], [1.02, 1.963, 4.227], [7.325, 7.51, 2.889], [4.519, 2.314, 6.028], [8.67, 2.778, 7.561], [2.631, 1.307, 7.186], [5.15, 4.915, 3.32], [0.92, 8.154, 3.956], [0.083, 8.702, 1.519], [1.429, 3.545, 0.292], [7.445, 2.044, 4.507], [3.249, 3.073, 5.864], [3.891, 3.649, 0.058], [2.119, 6.469, 2.6], [8.278, 1.41, 8.067], [5.628, 2.864, 6.894], [5.599, 2.98, 1.685], [0.805, 6.93, 3.158], [8.642, 7.401, 2.196], [6.434, 6.415, 0.852], [0.278, 5.673, 3.761], [6.272, 8.88, 0.285], [2.375, 0.67, 8.501], [2.71, 7.275, 1.566], [6.204, 1.587, 4.488], [1.252, 6.739, 6.294], [8.554, 4.963, 2.594], [6.111, 7.44, 8.646], [0.138, 5.219, 8.022], [4.659, 1.838, 1.565], [2.604, 5.042, 7.545], [4.869, 4.081, 2.167], [0.951, 3.311, 3.617], [3.726, 0.523, 3.267], [1.975, 7.268, 0.317], [5.96, 5.967, 6.105], [6.75, 0.975, 8.111], [4.933, 7.382, 2.688], [4.278, 8.54, 6.317], [0.841, 1.69, 5.664], [2.583, 3.663, 8.186], [1.741, 0.569, 6.215], [8.664, 1.3, 4.718], [2.69, 4.868, 4.312], [2.457, 8.111, 8.09], [4.85, 2.543, 0.353], [7.232, 6.504, 6.613], [4.49, 6.255, 3.567], [8.232, 4.556, 5.992], [4.961, 5.815, 7.142], [4.769, 6.899, 8.113], [1.257, 5.385, 7.005], [0.916, 2.878, 6.548], [5.966, 2.307, 8.226], [3.024, 6.21, 3.763], [1.207, 4.58, 4.472], [6.724, 0.018, 6.847], [8.399, 1.062, 2.002], [7.356, 4.353, 5.039], [3.68, 4.298, 1.386], [3.921, 7.984, 7.677], [5.666, 8.584, 5.886], [0.09, 3.81, 8.609], [2.351, 2.764, 7.031], [6.083, 4.85, 5.346], [5.049, 8.783, 3.343]], "H": [[2.88, 5.686, 8.338], [8.776, 0.703, 7.442], [7.408, 5.983, 0.698], [7.719, 1.527, 1.31], [0.245, 5.098, 1.7], [6.521, 2.692, 6.317], [3.376, 6.336, 6.139], [2.378, 0.352, 5.386], [3.503, 5.359, 1.283], [2.991, 4.207, 3.514], [5.6, 0.431, 2.577], [8.634, 8.34, 5.628], [7.556, 5.297, 2.382], [2.838, 3.878, 1.913], [5.757, 5.558, 0.771], [1.989, 6.617, 5.542], [8.713, 8.586, 0.48], [8.547, 6.703, 1.396], [3.095, 0.925, 0.361], [4.513, 4.351, 8.447], [7.523, 0.398, 6.257], [8.072, 7.736, 8.052], [8.214, 3.817, 0.489], [5.44, 5.074, 7.781], [0.508, 8.232, 7.522], [5.533, 3.917, 6.98], [2.925, 0.109, 3.837], [1.885, 6.226, 0.124], [4.291, 2.324, 3.925], [7.814, 0.968, 2.885], [5.414, 0.451, 0.761], [1.286, 8.867, 3.244], [0.946, 7.502, 0.409], [1.88, 5.516, 2.14], [1.667, 8.067, 4.697], [3.653, 8.181, 5.509], [4.298, 8.311, 0.874], [2.799, 2.564, 5.02], [0.16, 5.944, 8.818], [4.326, 8.748, 8.312], [8.736, 1.344, 0.122], [8.335, 3.0, 2.1], [1.154, 8.841, 1.546], [6.726, 3.005, 8.562], [6.589, 3.465, 3.386], [6.669, 2.861, 1.694], [7.832, 3.102, 6.973], [4.632, 1.121, 7.61], [0.349, 6.768, 5.732], [8.369, 5.968, 4.401], [7.043, 4.758, 7.742], [0.337, 1.713, 2.155], [1.481, 2.59, 0.808], [6.934, 8.794, 1.117], [1.554, 4.309, 1.038], [1.705, 3.303, 2.838], [1.395, 0.926, 8.854], [6.196, 5.191, 3.255], [2.864, 7.023, 4.455], [4.912, 6.512, 4.541], [1.739, 1.353, 3.738], [4.296, 6.43, 0.064], [2.509, 1.769, 2.063], [7.749, 6.839, 5.73]]}}, "run_times": ["melt and quenches on learned NEPs in LAMMPS, and an anneal on PET-MAD-S 1.6, 6 runs (145 to 146 atoms): 8,382 to 11,953 s each on 4 vCPUs (AMD EPYC).", "r²SCAN+rVV10 relaxation in VASP, 6 runs (145 to 146 atoms): 298 to 748 s each on 16 vCPUs (AMD EPYC, Intel Xeon).", "r²SCAN response to a field in VASP, 2 runs (145 to 146 atoms): 706 to 1,616 s each on 16 vCPUs (AMD EPYC).", "r²SCAN+rVV10 force constants in VASP, 2 runs (145 to 146 atoms): 509 to 1,558 s each on 16 vCPUs (AMD EPYC, Intel Xeon).", "r²SCAN+rVV10 elastic constants in VASP, 6 runs (145 to 146 atoms): 541 to 1,722 s each on 16 vCPUs (AMD EPYC, Intel Xeon).", "HSE06 levels in VASP, 4 runs (145 to 146 atoms): 70 to 823 s each on 16 vCPUs (AMD EPYC).", "r²SCAN optical spectrum in VASP, 4 runs (145 to 146 atoms): 445 to 748 s each on 16 vCPUs (AMD EPYC, Intel Xeon).", "r²SCAN response to a field in VASP, with no result, 2 runs: 76 to 250 s each on 16 vCPUs (AMD EPYC)."]}